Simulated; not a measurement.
{"formula": "C15H12F3N3", "space_group": "P-1", "property": "electric field gradients and quadrupole couplings", "method": {"name": "r²SCAN+rVV10", "program": "dft", "known_error": "In our tests on 74 crystals, 83 quadrupole couplings of various elements lay typically 10% from the measured ones, and within 25% four times in five, though small ones can be far off."}, "notes": ["The gradients are for atoms at rest. Vzz is the tensor's principal value of largest size. A coupling is the size of eQVzz/h, for the isotope's tabulated quadrupole moment Q (Stone, IAEA, INDC(NDS)-0833, 2021). A site's number counts its element's sites in the structure's order.", "Our tests had no ²H, and no ¹⁴N in a molecule. Where water or a CH₃, NH₃ or NH₄ group turns, a measured coupling is an average, and can be far smaller.", "The remaining notes are on the crystal's structure and ground state.", "In a crystal of molecules, the gap in r²SCAN+rVV10 was typically 35 to 45% narrower than by G₀W₀ in our tests."], "caution": "Some of these results are doubtful; see the notes after them.", "values": {"sites": {"C1": {"Vzz_1e21_V_per_m2": -3.62, "asymmetry": 0.1}, "C2": {"Vzz_1e21_V_per_m2": -2.2, "asymmetry": 0.2}, "C3": {"Vzz_1e21_V_per_m2": 2.73, "asymmetry": 0.45}, "C4": {"Vzz_1e21_V_per_m2": 2.14, "asymmetry": 0.23}, "C5": {"Vzz_1e21_V_per_m2": 0.87, "asymmetry": 0.36}, "C6": {"Vzz_1e21_V_per_m2": 3.14, "asymmetry": 0.12}, "C7": {"Vzz_1e21_V_per_m2": 2.19, "asymmetry": 0.58}, "C8": {"Vzz_1e21_V_per_m2": 0.74, "asymmetry": 0.35}, "C9": {"Vzz_1e21_V_per_m2": -2.65, "asymmetry": 0.53}, "C10": {"Vzz_1e21_V_per_m2": 2.69, "asymmetry": 0.21}, "C11": {"Vzz_1e21_V_per_m2": 2.98, "asymmetry": 0.17}, "C12": {"Vzz_1e21_V_per_m2": 2.4, "asymmetry": 0.79}, "C13": {"Vzz_1e21_V_per_m2": 2.67, "asymmetry": 0.21}, "C14": {"Vzz_1e21_V_per_m2": 3.41, "asymmetry": 0.19}, "C15": {"Vzz_1e21_V_per_m2": 0.94, "asymmetry": 0.87}, "H1": {"Vzz_1e21_V_per_m2": 2.77, "asymmetry": 0.03, "isotope": "2H", "quadrupole_coupling_size_MHz": 0.191, "highest_NQR_line_MHz": 0.145}, "H2": {"Vzz_1e21_V_per_m2": 2.77, "asymmetry": 0.03, "isotope": "2H", "quadrupole_coupling_size_MHz": 0.191, "highest_NQR_line_MHz": 0.145}, "H3": {"Vzz_1e21_V_per_m2": 2.87, "asymmetry": 0.05, "isotope": "2H", "quadrupole_coupling_size_MHz": 0.198, "highest_NQR_line_MHz": 0.151}, "H4": {"Vzz_1e21_V_per_m2": 2.82, "asymmetry": 0.03, "isotope": "2H", "quadrupole_coupling_size_MHz": 0.195, "highest_NQR_line_MHz": 0.148}, "H5": {"Vzz_1e21_V_per_m2": 2.94, "asymmetry": 0.09, "isotope": "2H", "quadrupole_coupling_size_MHz": 0.203, "highest_NQR_line_MHz": 0.157}, "H6": {"Vzz_1e21_V_per_m2": 2.78, "asymmetry": 0.03, "isotope": "2H", "quadrupole_coupling_size_MHz": 0.192, "highest_NQR_line_MHz": 0.146}, "H7": {"Vzz_1e21_V_per_m2": 2.77, "asymmetry": 0.04, "isotope": "2H", "quadrupole_coupling_size_MHz": 0.192, "highest_NQR_line_MHz": 0.146}, "H8": {"Vzz_1e21_V_per_m2": 2.85, "asymmetry": 0.07, "isotope": "2H", "quadrupole_coupling_size_MHz": 0.197, "highest_NQR_line_MHz": 0.151}, "H9": {"Vzz_1e21_V_per_m2": 2.82, "asymmetry": 0.04, "isotope": "2H", "quadrupole_coupling_size_MHz": 0.195, "highest_NQR_line_MHz": 0.148}, "H10": {"Vzz_1e21_V_per_m2": 2.89, "asymmetry": 0.07, "isotope": "2H", "quadrupole_coupling_size_MHz": 0.2, "highest_NQR_line_MHz": 0.153}, "H11": {"Vzz_1e21_V_per_m2": 2.84, "asymmetry": 0.08, "isotope": "2H", "quadrupole_coupling_size_MHz": 0.196, "highest_NQR_line_MHz": 0.151}, "H12": {"Vzz_1e21_V_per_m2": 2.92, "asymmetry": 0.08, "isotope": "2H", "quadrupole_coupling_size_MHz": 0.202, "highest_NQR_line_MHz": 0.155}, "N1": {"Vzz_1e21_V_per_m2": -9.16, "asymmetry": 0.05, "Vzz_axis": "at 57° to its shortest bond (to C)", "isotope": "14N", "quadrupole_coupling_size_MHz": 4.53, "highest_NQR_line_MHz": 3.46}, "N2": {"Vzz_1e21_V_per_m2": -4.89, "asymmetry": 0.59, "Vzz_axis": "at 90° to its shortest bond (to N)", "isotope": "14N", "quadrupole_coupling_size_MHz": 2.41, "highest_NQR_line_MHz": 2.17}, "N3": {"Vzz_1e21_V_per_m2": 9.0, "asymmetry": 0.77, "Vzz_axis": "at 20° to its shortest bond (to N)", "isotope": "14N", "quadrupole_coupling_size_MHz": 4.45, "highest_NQR_line_MHz": 4.19}, "F1": {"Vzz_1e21_V_per_m2": 27.8, "asymmetry": 0.02}, "F2": {"Vzz_1e21_V_per_m2": 27.5, "asymmetry": 0.02}, "F3": {"Vzz_1e21_V_per_m2": 27.5, "asymmetry": 0.01}}}, "structure": {"cell": {"a": 4.668, "b": 10.914, "c": 13.532, "alpha": 111.98, "beta": 95.39, "gamma": 101.11}, "sites": [["C", "2i", 0.02, 0.0544, 0.3722], ["C", "2i", 0.0312, 0.0931, 0.7018], ["C", "2i", 0.0546, 0.6823, 0.2455], ["C", "2i", 0.1165, 0.8214, 0.3199], ["C", "2i", 0.2167, 0.8732, 0.0156], ["C", "2i", 0.2234, 0.4664, 0.186], ["C", "2i", 0.2219, 0.5914, 0.2674], ["C", "2i", 0.2652, 0.6686, 0.6676], ["C", "2i", 0.2939, 0.2818, 0.8644], ["C", "2i", 0.3857, 0.3827, 0.2077], ["C", "2i", 0.389, 0.6289, 0.3703], ["C", "2i", 0.4303, 0.8307, 0.077], ["C", "2i", 0.4453, 0.4542, 0.6092], ["C", "2i", 0.4446, 0.5795, 0.6901], ["C", "2i", 0.4851, 0.7014, 0.052], ["H", "2i", -0.0102, 0.8153, 1.0058], ["H", "2i", 0.0308, 0.6305, 0.6676], ["H", "2i", 0.1002, 0.4371, 0.1053], ["H", "2i", 0.2283, 0.9813, 0.0589], ["H", "2i", 0.2821, 0.862, 0.3926], ["H", "2i", 0.2623, 0.8561, 0.9343], ["H", "2i", 0.337, 0.7734, 0.7278], ["H", "2i", 0.3165, 0.4223, 0.5288], ["H", "2i", 0.2795, 0.6694, 0.5877], ["H", "2i", 0.3837, 0.2858, 0.1438], ["H", "2i", 0.3806, 0.6071, 0.9833], ["H", "2i", 0.3872, 0.7228, 0.4362], ["N", "2i", 0.1474, 0.3663, 0.8443], ["N", "2i", 0.2349, 0.1431, 0.7941], ["N", "2i", 0.3996, 0.0744, 0.8294], ["F", "2i", 0.1312, 0.138, 0.3264], ["F", "2i", 0.2127, 0.0843, 0.4632], ["F", "2i", 0.2326, 0.9156, 0.5969]], "relaxed_in": "r²SCAN+rVV10", "starting_structure": "a measured one from the Crystallography Open Database"}, "ground_state": {"method": "r²SCAN+rVV10", "program": "dft", "energy_above_hull_meV_per_atom": 312, "magnetic_order": "none"}, "notes_on_the_results": {"notes": ["By Löwdin's projections, N1's p orbital along the axis of Vzz holds 1.61 electrons, and the two across it 1.15 each on average; N2's p orbital along the axis of Vzz holds 1.43 electrons, and the two across it 1.16 each on average; N3's p orbital along the axis of Vzz holds 0.96 electrons, and the two across it 1.42 each on average. These counts move charge from anions to cations, so they compare only between sites with like neighbours, and to about 0.03 electron. In our tests such counts followed large changes of a gradient, but not always those of about 10%.", "Where the asymmetry is near 1, Vzz's sign and axis say little.", "The remaining notes are on the crystal's structure and ground state.", "Its volume ends 9% smaller than in the measured structure from which it began. The calculation leaves out thermal and zero-point expansion."]}, "run_times": {"this_property": ["r²SCAN+rVV10 single point with electric field gradients (66 atoms, 90 k-points): 29 s on 16 vCPUs (AMD EPYC).", "r²SCAN+rVV10 single point (66 atoms, 90 k-points): 32 s on 16 vCPUs (AMD EPYC).", "Together these used 16 vCPU-minutes."]}}